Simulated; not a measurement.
{"formula": "Pd4Pt3Zn2", "space_group": "C2/m", "property": "plasma frequency and Fermi velocity", "method": {"name": "r²SCAN", "program": "The DFT code and BoltzTraP2 26.3.1", "known_error": "In our tests on 28 metals, its plasma frequencies missed the measured ones by 13% in the median and were mostly too high, most of all in the magnets Fe and FeSn, at 1.7 and 2.6 times the measured."}, "notes": ["BoltzTraP2 interpolated the bands from 1171 irreducible k-points. The sums over the Fermi surface are at 300 K, without spin–orbit coupling. The plasma frequency is Drude's, unscreened. All electrons are taken to have one mean free path λ, which isn't calculated. Correlations that make electrons heavier are left out."], "structure": {"cell": {"a": 11.808, "b": 3.935, "c": 6.003, "beta": 108.97}, "sites": [["Pd", "4i", 0.2233, 0, 0.3232], ["Pd", "4i", 0.445, 0, 0.6684], ["Pt", "2a", 0, 0, 0], ["Pt", "4i", 0.1165, 0, 0.6814], ["Zn", "4i", 0.338, 0, 0.9967]], "relaxed_in": "r²SCAN", "starting_structure": "a calculated one from the Alexandria database"}, "values": {"plasma_frequency_eV": 4.19, "rms_fermi_velocity_1e5_m_per_s": 3.34, "resistivity_times_mean_free_path_1e-16_ohm_m2": 10.6, "lowest_plasma_frequency_eV": 2.9, "highest_plasma_frequency_eV": 4.84, "resistivity_times_mean_free_path_along_best_axis_1e-16_ohm_m2": 7.98, "resistivity_times_mean_free_path_along_worst_axis_1e-16_ohm_m2": 19.4}, "ground_state": {"method": "r²SCAN", "program": "dft", "energy_above_hull_meV_per_atom": 23, "magnetic_order": "none"}, "notes_on_the_results": {"notes": ["The plasma frequency is 4.84 eV along b, 4.57 at 2° from a and 2.90 at 2° from the normal to the ab plane, with a root mean square of 4.19. On their own k-mesh, these sums have 0.89 states per eV and atom at the Fermi level.", "The resistivity times λ is 7.98 × 10⁻¹⁶ Ω m² along b, 9.35 at 7° from a and 19.4 at 7° from the normal to the ab plane, with a harmonic mean of 10.6."]}, "run_times": {"this_property": ["r²SCAN single point with band energies, 6 runs (9 atoms, 360 k-points): from 11 s (bands at 164 k-points) to 17 s (bands at 437 k-points) on 16 vCPUs (AMD EPYC), summing to 88 s.", "BoltzTraP2, band interpolation and Boltzmann transport, 3 runs (9 atoms, 7 bands): from 8 s (164 irreducible k-points) to 17 s (1,171 irreducible k-points) on 4 vCPUs (AMD EPYC), summing to 33 s.", "Together these used 26 vCPU-minutes."]}}